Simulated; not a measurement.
{"formula": "Na", "space_group": "Im-3m", "property": "orbital make-up of the electronic states", "method": {"name": "r²SCAN, with Löwdin's projections of the states", "program": "our DFT code", "known_error": "In our tests on 61 crystals, our DFT code and VASP agreed within 0.05 eV on a centre and 1 point on a share nine times in ten, but another choice of orbitals often changes a share by 10 to 60% of itself, and typically moves a centre by 0.1 eV, or by 0.3 for an early metal's d and 0.7 for a metal's p."}, "notes": ["Densities of states are of both spins, and are converged to about 5%, except beside narrow peaks and in dips. Those at the Fermi level are averaged over about 0.1 eV, so beside a steep edge they take in its tail."], "structure": {"cell": {"a": 4.224}, "sites": [["Na", "2a", 0, 0, 0]], "relaxed_in": "r²SCAN", "starting_structure": "a calculated one from the Materials Project"}, "values": {"states_at_the_fermi_level_per_eV_per_atom": 0.45, "mean_states_per_eV_per_atom_in_ranges_from_the_fermi_level": {"−1.5 to 0 eV": 0.39, "−0.3 to 0 eV": 0.44, "0 to 0.3 eV": 0.47, "0 to 1.5 eV": 0.5}}, "ground_state": {"method": "r²SCAN", "program": "our DFT code", "energy_above_hull_meV_per_atom": 0, "magnetic_order": "none"}, "notes_on_the_results": {"notes": ["This analysis names no shell of its elements.", "Within 1.5 eV of the Fermi level the density of states, per eV and atom and averaged over about 0.1 eV, is highest (0.60) at +0.70 eV. Within 1.5 eV of the Fermi level it is lowest (0.32) at the lower end of that range.", "The remaining notes are on the crystal's structure and ground state.", "The crystal's relaxation began in space group I-43d with 8 atoms in the primitive cell, and ended within 0.03 Å of the higher symmetry of space group Im-3m."]}, "run_times": {"this_property": ["Our DFT code, r²SCAN single point with density of states (1 atom, 12×12×12 k-mesh, 22×22×22 k-mesh for the density of states): 2 s on 4 vCPUs (AMD EPYC)."]}}